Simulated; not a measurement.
{"material": "amorphous Ge₂₂Te₇₈ oxide", "family": "optical oxide films and glasses", "design": {"base": "Te", "second": "Ge", "second_percent": 22, "third": null, "third_percent": 0, "fourth": null, "fourth_percent": 0}, "nominal_atomic_percent": {"Ge": 7.33, "O": 66.67, "Te": 26.0}, "method": "One cell of this glass, which learned potentials quenched from the melt and DFT then relaxed. One cell's values scatter about the glass's. Springs kept the hot anions from pairing. So fast a quench leaves more disorder than a real glass has, and the composition may really crystallise or unmix. VASP then calculated the cells in r²SCAN+rVV10 at one k-point, without spin. A cell counts as relaxed if no force is over 0.15 eV/Å. A learned potential proposes how the ions follow a strain or a field, and directions in which it slides are pinned. That can leave one cell's modulus a fifth too high. The moduli are Voigt's averages, an upper bound. Neighbours are counted within 1.32 times the cation's usual distance to its three nearest anions, and their means are over the cations. The mean bond length averages each kind of bond's median. The formation energy is from the elements' crystals and molecules, whose runs had their own cutoff and k-meshes, with no correction. The electrons' responses are plain r²SCAN's. The spectrum is of independent electrons on a finer mesh, with the empty bands raised by HSE06's shift. Tauc's line is fitted where α is 30,000 to 200,000 per cm, and no gap is given where it ends well below the cells' lowest transitions. The index is at 633 nm, from ε∞ in a finite field, with that spectrum's dispersion.", "check_against_measurements": {"summary": "Against measurements on dense films and bulk glasses of oxides and oxynitrides, this method's mean error, and its root-mean-square error in a change, were: density 1% low and 5% (45 cases); Young's modulus 18% low and 21% (29 cases); index 1% high and 3% (34 cases); dielectric constant κ 3% low and 37% (76 cases); Tauc gap 13% low and 23% (31 cases, and 1 with no value). Over amorphous materials of all sorts, they were 1% high and 2% for 50 bond lengths, and 1% high and 13% for 53 coordination numbers. No formation energy or thermal conductivity was compared.", "properties": {"density": {"bar": "met", "least_change_taken_as_resolved": "12%"}, "Young's modulus": {"bar": "missed, with an error in a change of 21% (23% among films), against a bar of 11% and 64% for predicting no change", "least_change_taken_as_resolved": "26%"}, "refractive index": {"bar": "missed, with an error in a change of 4.1% among films, against a bar of 3.5% and 19% for predicting no change", "least_change_taken_as_resolved": "7%"}, "dielectric constant κ": {"bar": "missed, with an error in a change of 37% (45% among films), against a bar of 15% and 90% for predicting no change", "least_change_taken_as_resolved": "57%"}, "Tauc gap": {"bar": "missed, with an error in a change of 23%, against a bar of 9% and 39% for predicting no change", "least_change_taken_as_resolved": "26%"}, "mean bond length": {"bar": "missed, with an error in a change of 2.7% among films, against a bar of 2% and 22% for predicting no change", "least_change_taken_as_resolved": "4%"}, "mean coordination number": {"bar": "missed, with an error in a change of 13% (15% among films), against a bar of 10% and 69% for predicting no change", "least_change_taken_as_resolved": "17%"}}}, "atoms_in_the_cell": {"Ge": 7, "O": 66, "Te": 26}, "density_g_per_cm3": 5.471, "youngs_modulus_gpa": 51.43, "mean_coordination": 4.303, "mean_bond_length_angstrom": 1.942, "formation_energy_ev_per_atom": -1.221, "bulk_modulus_gpa": 33.974, "shear_modulus_gpa": 20.61, "failures": [], "structure_from_the_learned_potential": {"cubic_cell_side_angstrom": 11.342, "positions_angstrom": {"Ge": [[1.718, 4.172, 7.488], [0.911, 4.757, 1.023], [8.128, 7.638, 5.388], [0.229, 2.478, 10.438], [4.125, 11.312, 11.287], [2.191, 1.756, 1.752], [10.482, 1.746, 2.081]], "O": [[3.695, 1.475, 0.714], [8.182, 4.783, 1.667], [11.006, 4.337, 2.165], [3.388, 4.382, 8.169], [9.258, 5.399, 9.544], [0.96, 0.65, 5.046], [3.79, 9.362, 6.974], [7.519, 1.726, 9.917], [6.431, 5.79, 8.812], [0.203, 4.989, 8.027], [10.071, 11.34, 2.09], [9.622, 7.333, 4.585], [9.543, 0.316, 5.491], [7.337, 0.67, 7.323], [1.678, 7.977, 4.813], [7.563, 10.729, 3.387], [7.506, 6.449, 6.546], [0.696, 1.981, 2.795], [1.6, 0.037, 1.414], [3.205, 2.505, 3.04], [9.121, 2.278, 3.018], [0.918, 0.808, 10.215], [10.2, 2.608, 9.248], [1.069, 8.86, 10.958], [2.981, 10.387, 3.776], [2.045, 5.42, 6.186], [8.362, 9.011, 6.447], [4.373, 0.712, 6.73], [0.594, 6.487, 0.574], [5.244, 4.358, 1.51], [1.696, 7.83, 7.46], [3.939, 9.994, 1.121], [9.721, 8.802, 1.952], [8.68, 10.683, 10.097], [1.502, 2.958, 0.53], [3.826, 1.937, 9.337], [11.105, 0.718, 7.481], [3.212, 10.893, 9.84], [7.987, 3.517, 8.251], [9.522, 8.208, 10.764], [1.448, 2.746, 6.49], [9.039, 4.711, 4.197], [1.494, 2.909, 9.085], [6.899, 7.528, 10.587], [4.345, 5.989, 10.569], [5.335, 1.136, 3.956], [5.913, 8.345, 7.936], [0.364, 5.724, 4.197], [6.069, 10.282, 5.611], [10.303, 2.024, 0.366], [2.596, 5.17, 1.482], [3.384, 8.344, 9.574], [10.996, 9.494, 6.136], [4.119, 3.44, 5.373], [0.468, 9.885, 3.596], [4.573, 6.897, 5.408], [4.619, 6.909, 2.542], [6.158, 4.968, 4.205], [6.697, 3.075, 6.15], [10.897, 9.572, 8.798], [5.768, 11.245, 10.625], [0.03, 4.4, 10.736], [6.979, 7.778, 4.027], [5.504, 3.732, 10.009], [1.917, 6.125, 9.744], [7.296, 9.694, 0.871]], "Te": [[9.728, 10.523, 7.187], [8.734, 3.513, 10.032], [5.319, 10.508, 7.403], [11.087, 1.799, 5.894], [4.056, 4.975, 2.745], [5.6, 4.645, 5.958], [3.676, 1.657, 4.795], [7.753, 3.722, 3.09], [0.688, 6.76, 5.933], [10.681, 9.83, 10.627], [11.148, 6.036, 9.623], [6.566, 2.21, 8.083], [7.449, 7.366, 8.392], [8.14, 8.038, 0.781], [7.041, 0.486, 4.793], [1.429, 9.966, 5.334], [9.74, 10.014, 3.411], [3.575, 3.769, 10.013], [6.131, 5.515, 10.77], [2.254, 9.775, 2.136], [10.15, 5.909, 3.108], [7.55, 0.208, 11.311], [3.545, 7.586, 7.836], [2.411, 7.432, 11.062], [5.064, 8.05, 4.058], [2.254, 0.9, 8.801]]}}, "structure_relaxed_by_dft": {"cubic_cell_side_angstrom": 11.401, "positions_angstrom": {"Ge": [[1.746, 4.154, 7.55], [0.842, 4.78, 1.055], [8.103, 7.625, 5.414], [0.295, 2.421, 10.555], [4.134, 11.288, 0.072], [2.154, 1.667, 1.907], [10.461, 1.731, 2.137]], "O": [[3.758, 1.311, 1.008], [8.223, 4.839, 1.528], [11.105, 4.283, 2.297], [3.427, 4.288, 8.259], [9.387, 5.323, 9.887], [1.208, 0.501, 5.196], [3.962, 9.629, 7.018], [7.441, 1.69, 9.957], [6.426, 5.787, 8.887], [0.287, 4.951, 8.164], [10.006, 11.385, 2.108], [9.644, 7.241, 4.712], [9.726, 0.258, 5.341], [7.361, 0.896, 7.289], [1.29, 7.812, 4.691], [7.517, 10.88, 3.357], [7.365, 6.414, 6.515], [0.588, 1.838, 2.949], [1.56, 11.369, 1.482], [3.086, 2.511, 3.212], [8.985, 2.307, 2.904], [0.928, 0.728, 10.271], [10.297, 2.571, 9.382], [1.081, 8.862, 10.77], [2.928, 10.036, 3.68], [2.101, 5.462, 6.302], [8.362, 8.966, 6.5], [4.543, 0.858, 7.012], [0.173, 6.384, 0.467], [5.121, 4.593, 1.533], [1.916, 8.001, 7.21], [3.822, 9.849, 1.095], [9.882, 8.812, 1.891], [8.624, 10.677, 10.056], [1.553, 2.863, 0.678], [3.859, 1.887, 9.647], [11.151, 0.733, 7.423], [3.217, 10.907, 10.009], [8.106, 3.565, 8.403], [9.673, 8.267, 10.697], [1.545, 2.697, 6.547], [8.93, 4.719, 4.132], [1.594, 2.8, 9.192], [7.061, 7.582, 10.537], [4.373, 6.227, 10.651], [5.409, 1.292, 4.021], [5.996, 8.364, 8.003], [0.157, 5.409, 4.617], [6.164, 10.522, 5.623], [10.398, 2.021, 0.412], [2.458, 5.427, 1.501], [3.533, 8.439, 9.358], [11.029, 9.497, 6.144], [4.159, 3.495, 5.463], [0.368, 9.947, 3.583], [4.543, 7.552, 5.284], [4.54, 7.148, 2.518], [6.0, 5.123, 4.186], [6.759, 3.374, 6.256], [10.948, 9.718, 8.718], [5.766, 11.144, 10.792], [0.277, 4.302, 10.768], [7.054, 7.844, 3.971], [5.435, 3.847, 10.173], [1.957, 6.209, 9.811], [7.474, 9.668, 0.896]], "Te": [[9.818, 10.613, 7.133], [8.833, 3.445, 10.178], [5.542, 10.719, 7.458], [11.33, 1.722, 5.784], [3.963, 5.249, 2.776], [5.601, 4.833, 5.976], [3.736, 1.752, 4.892], [7.71, 3.808, 2.933], [0.647, 6.702, 6.122], [10.835, 9.873, 10.564], [11.241, 6.068, 9.86], [6.607, 2.385, 8.145], [7.484, 7.343, 8.439], [8.356, 8.047, 0.694], [7.128, 0.624, 4.74], [1.402, 9.781, 5.276], [9.746, 10.017, 3.373], [3.511, 3.736, 10.103], [6.114, 5.605, 10.836], [2.092, 9.665, 2.031], [10.27, 5.862, 3.311], [7.576, 0.142, 11.308], [3.787, 7.77, 7.531], [2.727, 7.586, 10.826], [5.221, 8.445, 3.823], [2.335, 0.837, 8.932]]}}, "run_times": ["melt and quench on the learned potential PET-MAD-S 1.6 (with VASP's single points, to correct its pressure), 6 runs (99 to 102 atoms): 5,768 to 7,207 s each on 4 vCPUs (AMD EPYC).", "r²SCAN+rVV10 relaxation in VASP, 6 runs (99 to 102 atoms): 581 to 1,639 s each on 16 vCPUs (AMD EPYC, Intel Xeon).", "r²SCAN response to a field in VASP, 4 runs (99 to 102 atoms): 846 to 1,998 s each on 16 vCPUs (AMD EPYC, Intel Xeon).", "r²SCAN+rVV10 force constants in VASP, 4 runs (99 to 102 atoms): 1,159 to 1,728 s each on 16 vCPUs (AMD EPYC, Intel Xeon).", "r²SCAN+rVV10 elastic constants in VASP, 6 runs (99 to 102 atoms): 1,700 to 3,211 s each on 16 vCPUs (AMD EPYC, Intel Xeon).", "HSE06 levels in VASP, 4 runs (99 to 102 atoms): 194 to 277 s each on 16 vCPUs (Intel Xeon).", "r²SCAN optical spectrum in VASP, 4 runs (99 to 102 atoms): 774 to 1,142 s each on 16 vCPUs (AMD EPYC, Intel Xeon)."]}